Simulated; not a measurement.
{"formula": "C18H13BrO2S", "space_group": "P2_1", "property": "spin–orbit splittings at the band edges", "method": {"name": "r²SCAN with spin–orbit coupling", "program": "dft", "known_error": "In our tests on 11 semiconductors with no atom heavier than tellurium, r²SCAN's split-off energies were typically 5% under the measured ones (in Carrier and Wei, arXiv:cond-mat/0403409), while its gaps are usually too narrow, and its spin splittings have had only one test against measurement (Sakano et al., arXiv:1205.3005)."}, "notes": ["The bands, and so the gap, were made self-consistent with spin–orbit coupling, with no atom moved.", "Coordinates of k are in the reciprocal axes of the conventional cell.", "The remaining notes are on the crystal's structure and ground state.", "In a crystal of molecules, the gap in r²SCAN+rVV10 was typically 35 to 45% narrower than by G₀W₀ in our tests."], "structure": {"cell": {"a": 3.873, "b": 11.018, "c": 16.803, "beta": 91.17}, "sites": [["C", "2a", 0.0207, 0, 0.3698], ["C", "2a", 0.042, 0.0365, 0.5147], ["C", "2a", 0.0874, 0.9241, 0.3065], ["C", "2a", 0.1245, 0.9656, 0.4475], ["C", "2a", 0.131, 0.0001, 0.5901], ["C", "2a", 0.1765, 0.0432, 0.0052], ["C", "2a", 0.1951, 0.5563, 0.786], ["C", "2a", 0.2304, 0.0293, 0.9229], ["C", "2a", 0.2685, 0.9404, 0.0464], ["C", "2a", 0.2749, 0.8151, 0.3186], ["C", "2a", 0.3089, 0.8549, 0.4602], ["C", "2a", 0.3205, 0.8913, 0.6037], ["C", "2a", 0.3442, 0.9064, 0.7516], ["C", "2a", 0.3647, 0.9175, 0.9017], ["C", "2a", 0.3841, 0.7822, 0.3933], ["C", "2a", 0.4083, 0.8217, 0.5382], ["C", "2a", 0.4297, 0.853, 0.6824], ["C", "2a", 0.4652, 0.8574, 0.8278], ["H", "2a", 0.0276, 0.634, 0.7737], ["H", "2a", 0.0565, 0.0556, 0.6402], ["H", "2a", 0.0995, 0.6203, 0.4945], ["H", "2a", 0.0774, 0.1249, 0.0321], ["H", "2a", 0.1234, 0.5835, 0.6384], ["H", "2a", 0.175, 0.9843, 0.7524], ["H", "2a", 0.263, 0.5541, 0.849], ["H", "2a", 0.2474, 0.9241, 0.1096], ["H", "2a", 0.3328, 0.7597, 0.2672], ["H", "2a", 0.4297, 0.5622, 0.7514], ["H", "2a", 0.4031, 0.2736, 0.3141], ["H", "2a", 0.4407, 0.2394, 0.4528], ["H", "2a", 0.4698, 0.1992, 0.5978], ["O", "2a", 0.0167, 0.4446, 0.7695], ["O", "2a", 0.359, 0.2638, 0.1672], ["S", "2a", 0.4242, 0.8302, 0.9863], ["Br", "2a", 0.1364, 0.1616, 0.8542]], "relaxed_in": "r²SCAN+rVV10", "starting_structure": "a measured one from the Crystallography Open Database"}, "values": {"r²SCAN_gap_without_the_coupling_eV": 2.11, "r²SCAN_gap_with_the_coupling_eV": 2.11, "valence_top_at": "near k = (0, 0, 0.08)", "conduction_bottom_at": "zone-boundary point k = (0.5, 0, −0.5)", "valence_spin_splitting_meV": 0, "valence_spin_splitting_coefficient_α_eV_Å": "under 0.05", "conduction_spin_splitting_meV": 0, "conduction_spin_splitting_coefficient_α_eV_Å": "under 0.05"}, "ground_state": {"method": "r²SCAN+rVV10", "program": "dft", "energy_above_hull_meV_per_atom": 227, "magnetic_order": "none"}, "notes_on_the_results": {"notes": ["Without the coupling, neither edge is a threefold level that lies clear of the other bands, so no split-off energy is given.", "Spins at the valence edge: the band's two branches lie within 1 meV of each other. Near Γ they have no splitting that is linear in k, or one with a coefficient under 0.05 eV Å. The fit gives about 0.007, which is too small to be resolved here.", "Spins at the conduction edge: the band's two branches lie within 1 meV of each other. Near the zone-boundary point k = (0.5, 0, −0.5) they have no splitting that is linear in k, or one with a coefficient under 0.05 eV Å.", "The remaining notes are on the crystal's structure and ground state.", "Its volume ends 6% smaller than in the measured structure from which it began. The calculation leaves out thermal and zero-point expansion."]}, "run_times": {"this_property": ["r²SCAN single point, 2 runs (70 atoms): 18 s (12 k-points) and 45 s (60 k-points) on 16 vCPUs (Intel Xeon).", "r²SCAN single point with band energies, 2 runs (70 atoms, 12 k-points): 20 s (bands at 10 k-points) and 21 s (bands at 41 k-points) on 16 vCPUs.", "r²SCAN+SOC single point with band energies (70 atoms, 12 k-points, with a search for the band edges over many further k-points): 2.9 min on 16 vCPUs (AMD EPYC).", "Together these used 74 vCPU-minutes."]}}